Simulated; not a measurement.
{"formula": "Sr2NiSn6", "space_group": "P-3m1", "property": "orbital make-up of the electronic states", "method": {"name": "r²SCAN, with Löwdin's projections of the states", "program": "our DFT code", "known_error": "In our tests on 61 crystals, our DFT code and VASP agreed within 0.05 eV on a centre and 1 point on a share nine times in ten, but another choice of orbitals often changes a share by 10 to 60% of itself, and typically moves a centre by 0.1 eV, or by 0.3 for an early metal's d and 0.7 for a metal's p."}, "notes": ["Our DFT code projects the states on free atoms' orbitals, made orthogonal by Löwdin's method, and our own script averages over energy, so counts and shares are approximate.", "A shell's centre is the mean energy of the middle 80% of its filled states, over all its element's atoms, and its marks are the means around their 10% and 90% points. Its count includes its share of the bonds, so a formally empty shell has one too.", "Energies are from the Fermi level, and states are counted down to −12 eV, or −17 for Sn 5s and Sn 5p. A shell may have gaps between its marks, so its centre is a mean and needn't be a level. Weight in a distant band can pull a mark far out, and the centre too.", "Densities of states are of both spins, and are converged to about 5%, except beside narrow peaks and in dips. Those at the Fermi level are averaged over about 0.1 eV, so beside a steep edge they take in its tail.", "The rest of the states lies in shells that aren't named, such as most elements' outer s, or in no orbital, as between the atoms. Most metals' empty p shells aren't projected on, so their neighbours' counts and shares take in part of that weight.", "The empty d shell of Sr is projected on for the shares, and not for the counts.", "The d shell of Sr is wide enough to take in part of the neighbours' states, so its weight at the Fermi level can be too high.", "These states are calculated without spin–orbit coupling, which would split Sn 5p.", "The remaining notes are on the crystal's structure and ground state.", "r²SCAN puts grey tin, the reference for Sn, about 0.1 eV per atom too far below white tin, the metal (against the real difference in Mehl et al., arXiv:2010.07168). So a metal's formation energy can be about 0.1 eV too high for each Sn atom, as our fit to measured intermetallics also finds, with a wide scatter. That changes its energy above the hull only where elemental Sn is a competing phase."], "values": {"filled_shells": {"Ni 3d": {"electrons_per_atom": 9.0, "centre_eV": -1.98, "lower_mark_eV": -3.0, "upper_mark_eV": -1.0}, "Sn 5s": {"electrons_per_atom": 1.6, "centre_eV": -7.14, "lower_mark_eV": -9.9, "upper_mark_eV": -2.6}, "Sn 5p": {"electrons_per_atom": 2.8, "centre_eV": -2.9, "lower_mark_eV": -7.2, "upper_mark_eV": -0.7}}, "states_at_the_fermi_level_per_eV_per_atom": 0.42, "mean_states_per_eV_per_atom_in_ranges_from_the_fermi_level": {"−1.5 to 0 eV": 0.55, "−0.3 to 0 eV": 0.4, "0 to 0.3 eV": 0.38, "0 to 1.5 eV": 0.47}, "shares_at_the_fermi_level_percent": {"Sn 5p": 58, "Sn 5s": 13, "Sr 4d": 12, "Ni 3d": 11, "the rest": 6}, "states_at_the_fermi_level_per_eV_per_atom_of_its_element": {"Sr 4d": 0.23, "Ni 3d": 0.43, "Sn 5s": 0.085, "Sn 5p": 0.37}}, "structure": {"cell": {"a": 6.814, "c": 5.917}, "sites": [["Sr", "2d", "1/3", "2/3", 0.1772], ["Ni", "1a", 0, 0, 0], ["Sn", "6i", 0.1645, 0.8355, 0.7007]], "relaxed_in": "r²SCAN", "starting_structure": "a calculated one from the Alexandria database"}, "ground_state": {"method": "r²SCAN", "program": "our DFT code", "energy_above_hull_meV_per_atom": 61, "magnetic_order": "none"}, "notes_on_the_results": {"notes": ["Within 1.5 eV of the Fermi level the density of states, per eV and atom and averaged over about 0.1 eV, is highest (0.83) at −1.40 eV. Within 1.5 eV of the Fermi level it is lowest (0.32) at +0.35 eV."]}, "run_times": {"this_property": ["Our DFT code, r²SCAN single point with density of states, 2 runs (9 atoms, 6×6×6 k-mesh, 11×11×11 k-mesh for the density of states): 21 to 23 s each on 16 vCPUs (AMD EPYC).", "Of these, the runs added for the analysis of the shells (methods run: r²SCAN) used 5.6 vCPU-minutes.", "Of these, the runs added for the analysis of the Fermi level (methods run: r²SCAN) used 6.1 vCPU-minutes.", "A calculation may also rest on runs that weren't added for it."]}}